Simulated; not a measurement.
{"formula": "C14H8N2O6U", "space_group": "P-1", "property": "electric field gradients and quadrupole couplings", "method": {"name": "r²SCAN+rVV10", "program": "dft", "known_error": "In our tests on 74 crystals, 83 quadrupole couplings of various elements lay typically 10% from the measured ones, and within 25% four times in five, though small ones can be far off."}, "notes": ["The gradients are for atoms at rest. Vzz is the tensor's principal value of largest size. A coupling is the size of eQVzz/h, for the isotope's tabulated quadrupole moment Q (Stone, IAEA, INDC(NDS)-0833, 2021). A site's number counts its element's sites in the structure's order. The gradients are calculated with harder PAW data than usual, which can change the gradients at elements other than U by about a tenth.", "Spin–orbit coupling is left out, which can move the gradients at and beside U. In our tests it moved some heavy elements' by next to nothing, and Bi's in Bi₂Se₃ by over half.", "Our tests had no ²H, and no ¹⁴N in a molecule. Where water or a CH₃, NH₃ or NH₄ group turns, a measured coupling is an average, and can be far smaller.", "The remaining notes are on the crystal's structure and ground state.", "The gap in r²SCAN+rVV10 is typically 20 to 30% too narrow, by our tests.", "With spin–orbit coupling a gap in r²SCAN+rVV10 is usually too narrow, so it needn't be nearer the real one than the gap without."], "caution": "Some of these results are doubtful; see the notes after them.", "structure": {"cell": {"a": 5.005, "b": 5.54, "c": 12.933, "alpha": 96.21, "beta": 92.63, "gamma": 109.87}, "sites": [["N", "2i", 0.4147, 0.061, 0.4974], ["H", "2i", 0.1331, 0.3634, 0.5091], ["H", "2i", 0.1017, 0.658, 0.667], ["H", "2i", 0.3228, 0.9122, 0.3089], ["H", "2i", 0.3534, 0.623, 0.153], ["U", "1a", 0, 0, 0], ["C", "2i", 0.2265, 0.5328, 0.671], ["C", "2i", 0.2431, 0.3708, 0.5842], ["C", "2i", 0.3618, 0.7075, 0.8594], ["C", "2i", 0.3751, 0.5363, 0.7655], ["C", "2i", 0.408, 0.2128, 0.5911], ["C", "2i", 0.4469, 0.7867, 0.3135], ["C", "2i", 0.4635, 0.6247, 0.2271], ["O", "2i", 0.0208, 0.764, 0.0796], ["O", "2i", 0.1716, 0.8099, 0.8603], ["O", "2i", 0.4555, 0.2528, 0.0632]], "relaxed_in": "r²SCAN+rVV10", "starting_structure": "a measured one from the Crystallography Open Database"}, "values": {"sites": {"N": {"Vzz_1e21_V_per_m2": -10.9, "asymmetry": 0.39, "isotope": "14N", "quadrupole_coupling_size_MHz": 5.4, "highest_NQR_line_MHz": 4.58}, "H1": {"Vzz_1e21_V_per_m2": 2.8, "asymmetry": 0.06, "isotope": "2H", "quadrupole_coupling_size_MHz": 0.193, "highest_NQR_line_MHz": 0.148}, "H2": {"Vzz_1e21_V_per_m2": 2.75, "asymmetry": 0.05, "isotope": "2H", "quadrupole_coupling_size_MHz": 0.19, "highest_NQR_line_MHz": 0.145}, "H3": {"Vzz_1e21_V_per_m2": 2.75, "asymmetry": 0.03, "isotope": "2H", "quadrupole_coupling_size_MHz": 0.19, "highest_NQR_line_MHz": 0.144}, "H4": {"Vzz_1e21_V_per_m2": 2.69, "asymmetry": 0.04, "isotope": "2H", "quadrupole_coupling_size_MHz": 0.186, "highest_NQR_line_MHz": 0.141}, "U": {"Vzz_1e21_V_per_m2": 99.9, "asymmetry": 0.06, "Vzz_axis": "towards a neighbouring O"}, "C1": {"Vzz_1e21_V_per_m2": 3.93, "asymmetry": 0.1}, "C2": {"Vzz_1e21_V_per_m2": 3.74, "asymmetry": 0.19}, "C3": {"Vzz_1e21_V_per_m2": 4.78, "asymmetry": 0.42}, "C4": {"Vzz_1e21_V_per_m2": 2.9, "asymmetry": 0.59}, "C5": {"Vzz_1e21_V_per_m2": -2.99, "asymmetry": 1.0}, "C6": {"Vzz_1e21_V_per_m2": 3.8, "asymmetry": 0.16}, "C7": {"Vzz_1e21_V_per_m2": 4.28, "asymmetry": 0.15}, "O1": {"Vzz_1e21_V_per_m2": 0.31, "asymmetry": 0.22, "isotope": "17O", "quadrupole_coupling_size_MHz": 0.193, "highest_NQR_line_MHz": 0.057}, "O2": {"Vzz_1e21_V_per_m2": -11.1, "asymmetry": 0.79, "isotope": "17O", "quadrupole_coupling_size_MHz": 6.85, "highest_NQR_line_MHz": 1.88}, "O3": {"Vzz_1e21_V_per_m2": -11.4, "asymmetry": 0.85, "isotope": "17O", "quadrupole_coupling_size_MHz": 7.05, "highest_NQR_line_MHz": 1.91}}}, "ground_state": {"method": "r²SCAN+rVV10", "program": "dft", "energy_above_hull_meV_per_atom": 260, "magnetic_order": "none"}, "notes_on_the_results": {"notes": ["Where the asymmetry is near 1, Vzz's sign and axis say little.", "The remaining notes are on the crystal's structure and ground state.", "Its volume ends 6% smaller than in the measured structure from which it began. The calculation leaves out thermal and zero-point expansion."]}, "run_times": {"this_property": ["r²SCAN+rVV10 single point with electric field gradients (31 atoms, 140 k-points, 800 eV cutoff): 74 s on 16 vCPUs (AMD EPYC)."]}}